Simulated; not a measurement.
{"series": "Capture at the (+1/0) level of Zr_In in bixbyite In₂O₃, alone and with a neighbouring defect", "what_changes": "the neighbour", "about": "These values are gathered from the members' own records, and the series may have further members that aren't given here. A pair of members is compared in the methods that have both. The methods disagree on it if two put it in opposite orders, each by more than any stated margin, and it's otherwise too close to tell if one is within that margin. Signs are counted likewise. A percentage is null where the mean size is within the margin. Agreement between methods doesn't show that they're right.", "quantities": [{"quantity": "the level above the valence band, in eV", "methods_and_checks": ["DFT, in supercells of 120 to 224 sites, with the screened hybrid HSE06, r²SCAN with 1/ε∞ of exact exchange (DD-r²SCAN), the middle-range hybrid HISS and plain r²SCAN. Each has its own band edges and its own curves, along the line between the two charges' minima. A small v is a vacancy. HSE06's levels passed their lab check, missing 55 measured ones, mostly in Si, Ge and GaN, by 0.13 eV on average (10% of the gap), while HISS's and r²SCAN's failed it. HSE06's differences within a host missed by 0.14 eV, nearly their own mean size, its only three in oxides were about 0.4 eV too shallow, and no gate oxide or silicon nitride was checked."], "members": [{"member": "Zr_In–v_In", "note": "It lies on site 2 of In's 2 kinds (6 O at a mean 2.19 Å in the crystal) and site 2 of In's 2 kinds (6 O at a mean 2.19 Å in the crystal). 0 is never the stable charge. Its own record has further notes.", "HSE06": 1.88, "DD-r²SCAN": 2.34, "HISS": 2.38, "r²SCAN": 1.05}, {"member": "N_O–Zr_In", "note": "It lies on site 2 of In's 2 kinds (6 O at a mean 2.19 Å in the crystal). +1 is never the stable charge. Its own record has further notes.", "HSE06": 1.43, "DD-r²SCAN": 2.02, "HISS": 2.03, "r²SCAN": 0.78}, {"member": "Zr_In–O_i", "note": "It lies on site 2 of In's 2 kinds (6 O at a mean 2.19 Å in the crystal). 0 is never the stable charge. Its own record has further notes.", "HSE06": 2.41, "DD-r²SCAN": 2.73, "HISS": 2.98, "r²SCAN": 1.4}, {"member": "Zr_In–F_i", "note": "It lies on site 2 of In's 2 kinds (6 O at a mean 2.19 Å in the crystal). Its own record has further notes. The search for starts, in HSE06 or r²SCAN, met a state well under its own lowest Zr_In–F_i(+1), at this charge or another, in which the host had rearranged further or another defect had formed. That state wasn't taken as a start.", "DD-r²SCAN": 1.22, "HISS": 1.18, "r²SCAN": 0.04}, {"member": "Mg_In–Zr_In", "note": "It lies on site 1 of In's 2 kinds (6 O at a mean 2.18 Å in the crystal) and site 2 of In's 2 kinds (6 O at a mean 2.19 Å in the crystal). Its own record has further notes. It's outside the gap in r²SCAN.", "HSE06": 0.41, "DD-r²SCAN": 0.94, "HISS": 0.9, "r²SCAN": -0.06}]}, {"quantity": "the mean of the two charges' relaxation energies, in eV", "methods_and_checks": ["DFT, in supercells of 120 to 224 sites, with the screened hybrid HSE06, r²SCAN with 1/ε∞ of exact exchange (DD-r²SCAN), the middle-range hybrid HISS and plain r²SCAN. Each has its own band edges and its own curves, along the line between the two charges' minima. A small v is a vacancy. These missed their lab check: 20 in HSE06, mostly in GaN, were too large by 0.17 eV on average (53% of their mean), as an offset and not a factor, though changes within a host were good to 28%."], "members": [{"member": "Zr_In–v_In", "note": "It lies on site 2 of In's 2 kinds (6 O at a mean 2.19 Å in the crystal) and site 2 of In's 2 kinds (6 O at a mean 2.19 Å in the crystal). 0 is never the stable charge. Its own record has further notes.", "HSE06": 1.44, "DD-r²SCAN": 1.52, "HISS": 1.61, "r²SCAN": 1.11}, {"member": "N_O–Zr_In", "note": "It lies on site 2 of In's 2 kinds (6 O at a mean 2.19 Å in the crystal). +1 is never the stable charge. Its own record has further notes.", "HSE06": 1.02, "DD-r²SCAN": 1.11, "HISS": 1.22, "r²SCAN": 0.83}, {"member": "Zr_In–O_i", "note": "It lies on site 2 of In's 2 kinds (6 O at a mean 2.19 Å in the crystal). 0 is never the stable charge. Its own record has further notes. HSE06's, DD-r²SCAN's, HISS's and r²SCAN's rest on an extended curve."}, {"member": "Zr_In–F_i", "note": "It lies on site 2 of In's 2 kinds (6 O at a mean 2.19 Å in the crystal). Its own record has further notes. HSE06's, DD-r²SCAN's and r²SCAN's rest on an extended curve.", "HSE06": 1.34, "DD-r²SCAN": 1.49, "HISS": 1.56}, {"member": "Mg_In–Zr_In", "note": "It lies on site 1 of In's 2 kinds (6 O at a mean 2.18 Å in the crystal) and site 2 of In's 2 kinds (6 O at a mean 2.19 Å in the crystal). Its own record has further notes. HSE06's, DD-r²SCAN's, HISS's and r²SCAN's rest on an extended curve.", "HSE06": 1.0, "DD-r²SCAN": 1.19, "HISS": 1.35, "r²SCAN": 0.31}]}, {"quantity": "the classical barrier to capturing an electron, in eV, where the level is in the gap and the curves give one under 2.5", "methods_and_checks": ["DFT, in supercells of 120 to 224 sites, with the screened hybrid HSE06, r²SCAN with 1/ε∞ of exact exchange (DD-r²SCAN), the middle-range hybrid HISS and plain r²SCAN. Each has its own band edges and its own curves, along the line between the two charges' minima. A small v is a vacancy. These missed their lab check: half of 16 in HSE06 were 0.12 to 2.3 eV where the measured activation energy is under 0.09, so a high one doesn't show that the real capture is slow."], "members": [{"member": "Zr_In–v_In", "note": "It lies on site 2 of In's 2 kinds (6 O at a mean 2.19 Å in the crystal) and site 2 of In's 2 kinds (6 O at a mean 2.19 Å in the crystal). 0 is never the stable charge. Its own record has further notes.", "DD-r²SCAN": 0.02, "HISS": 0.03, "r²SCAN": 0.09}, {"member": "N_O–Zr_In", "note": "It lies on site 2 of In's 2 kinds (6 O at a mean 2.19 Å in the crystal). +1 is never the stable charge. Its own record has further notes.", "HSE06": 0.0, "DD-r²SCAN": 0.02, "HISS": 0.01, "r²SCAN": 0.0}, {"member": "Zr_In–O_i", "note": "It lies on site 2 of In's 2 kinds (6 O at a mean 2.19 Å in the crystal). 0 is never the stable charge. Its own record has further notes. HSE06's and r²SCAN's rest on an extended curve."}, {"member": "Zr_In–F_i", "note": "It lies on site 2 of In's 2 kinds (6 O at a mean 2.19 Å in the crystal). Its own record has further notes.", "HSE06": 0.03, "HISS": 0.09, "r²SCAN": 0.03}, {"member": "Mg_In–Zr_In", "note": "It lies on site 1 of In's 2 kinds (6 O at a mean 2.18 Å in the crystal) and site 2 of In's 2 kinds (6 O at a mean 2.19 Å in the crystal). Its own record has further notes."}]}, {"quantity": "the classical barrier to capturing a hole, in eV, where the level is in the gap and the curves give one under 2.5", "methods_and_checks": ["DFT, in supercells of 120 to 224 sites, with the screened hybrid HSE06, r²SCAN with 1/ε∞ of exact exchange (DD-r²SCAN), the middle-range hybrid HISS and plain r²SCAN. Each has its own band edges and its own curves, along the line between the two charges' minima. A small v is a vacancy. These missed their lab check: half of 16 in HSE06 were 0.12 to 2.3 eV where the measured activation energy is under 0.09, so a high one doesn't show that the real capture is slow."], "members": [{"member": "Zr_In–v_In", "note": "It lies on site 2 of In's 2 kinds (6 O at a mean 2.19 Å in the crystal) and site 2 of In's 2 kinds (6 O at a mean 2.19 Å in the crystal). 0 is never the stable charge. Its own record has further notes. HSE06's, DD-r²SCAN's and r²SCAN's rest on an extended curve.", "HSE06": 0.05, "r²SCAN": 0.0}, {"member": "N_O–Zr_In", "note": "It lies on site 2 of In's 2 kinds (6 O at a mean 2.19 Å in the crystal). +1 is never the stable charge. Its own record has further notes. DD-r²SCAN's and r²SCAN's rest on an extended curve.", "r²SCAN": 0.0}, {"member": "Zr_In–O_i", "note": "It lies on site 2 of In's 2 kinds (6 O at a mean 2.19 Å in the crystal). 0 is never the stable charge. Its own record has further notes.", "HSE06": 0.02, "DD-r²SCAN": 0.0, "HISS": 0.01}, {"member": "Zr_In–F_i", "note": "It lies on site 2 of In's 2 kinds (6 O at a mean 2.19 Å in the crystal). Its own record has further notes. DD-r²SCAN's and r²SCAN's rest on an extended curve.", "HSE06": 0.08, "DD-r²SCAN": 0.01, "HISS": 0.02}, {"member": "Mg_In–Zr_In", "note": "It lies on site 1 of In's 2 kinds (6 O at a mean 2.18 Å in the crystal) and site 2 of In's 2 kinds (6 O at a mean 2.19 Å in the crystal). Its own record has further notes. HSE06's, DD-r²SCAN's and HISS's rest on an extended curve.", "HSE06": 0.05, "DD-r²SCAN": 0.0, "HISS": 0.02}]}]}